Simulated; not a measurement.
{"formula": "MgTi2O4", "space_group": "Imma", "property": "relaxed structure and formation energy", "method": {"name": "r²SCAN+U (U = 1.4 eV on Ti)", "program": "dft", "known_error": "On oxides and halides with a U in our tests, it missed measured formation enthalpies by 0.03 eV per atom and volumes by 1% on average. Its competing phases and elements may have used any of our builds. Put on one zero, their energies agreed within 0.13 meV per atom in nine of ten, but about one magnetic run in fifty ended in another state."}, "notes": ["A learned potential took the relaxation's first steps, and DFT finished it. No distortion of lower symmetry was looked for, except any that an order of spins or orbitals brings, so the crystal may be unstable against one.", "The hull is built from a list of measured and predicted phases of these elements, in the same method. Most of those were relaxed by a learned potential and then loosely by DFT, which in a few left the potential's cell as it was.", "The energies of the metals with a U, and of O₂, F₂ and Cl₂, each have a shift that is fitted to measured formation enthalpies.", "A label such as Ti1 counts that element's sites, in the structure's order.", "The formation energy is relative to hcp Mg, Ti's fitted energy and O₂'s fitted energy.", "In our tests on six oxides and oxyhalides of Ti or V with one d electron, the gap in r²SCAN with a U was 0.1 to 0.7 eV too narrow in three, but about 0.8 too wide in the three whose measured gaps are only 0.1 to 0.2 eV.", "r²SCAN+U can choose the wrong magnetic order, or give one to a crystal that really has none.", "A U can give moments to a compound with one d electron that really has none, as it does the metal SrVO₃, and VO₂, whose ions really pair."], "caution": "Some of these results are doubtful; see the notes after them.", "structure": {"cell": {"a": 5.938, "b": 6.004, "c": 8.706}, "sites": [["Mg", "4a", 0, 0, 0], ["Ti", "4c", 0.25, 0.25, 0.25], ["Ti", "4e", 0, 0.25, 0.6215], ["O", "8h", 0, 0.0031, 0.2389], ["O", "8i", 0.2435, 0.25, 0.0207]], "relaxed_in": "r²SCAN+U (U = 1.4 eV on Ti)", "before_relaxation": {"source": "a calculated one from the Materials Project", "space_group": "Imma", "cell": {"a": 5.89, "b": 6.112, "c": 8.645}, "sites": [["Mg", "4a", 0, 0, 0], ["Ti", "4c", 0.25, 0.25, 0.25], ["Ti", "4e", 0, 0.25, 0.6209], ["O", "8h", 0, 0.0025, 0.2474], ["O", "8i", 0.2412, 0.25, 0.0105]]}}, "values": {"formation_energy_eV_per_atom": -3.07, "energy_above_hull_meV_per_atom": 60, "band_gap_eV": 1.31, "gap_is_direct": false, "least_direct_gap_eV": 1.32, "density_g_per_cm3": 3.94, "volume_Å3_per_atom": 11.09, "magnetic_order": "antiferromagnetic", "kind_of_order_is_decided_in_this_method": true, "net_moment_μB_per_formula_unit": 0.0, "dimensions_of_bonding": 3, "is_polar": false, "nearest_neighbours_Å": {"Ti–O": 1.95, "Mg–O": 2.08}, "neighbours": {"Mg": "6 O (2 at 2.08 and 4 at 2.09 Å) [MgO₆ octahedron, angles 85 to 95°]", "Ti1": "6 O (2 at 2.00 and 4 at 2.10 Å) [TiO₆ octahedron, angles 87 to 93°]", "Ti2": "4 O (2 at 1.95 and 2 at 1.96 Å) [TiO₄ tetrahedron, angles 102 to 113°]", "O1": "3 Ti (1 at 1.95 and 2 at 2.10 Å) and 1 Mg at 2.08 Å", "O2": "2 Ti at 1.96 and 2.00 Å and 2 Mg at 2.09 Å"}, "shortest_distances_of_other_pairs_Å": {"Ti–Ti": 2.97, "Mg–Mg": 3.0, "Mg–Ti": 3.03}, "lowest_mixture_of_other_formulas": [{"formula": "Ti2O3", "space_group": "Immm", "share_of_atoms": 0.714, "formation_energy_eV_per_atom": -3.146, "structure_is_from": "OQMD"}, {"formula": "MgO", "space_group": "Fm-3m", "share_of_atoms": 0.286, "formation_energy_eV_per_atom": -3.047, "structure_is_from": "the Materials Project"}], "energy_above_that_mixture_meV_per_atom": 47}, "measured": ["Measured on MgTi2O4 (spinel, Fd-3m): density 4.05 g/cm³ (pycnometry)."], "notes_on_the_results": {"notes": ["Through its 6 O, Mg shares edges with 2 Mg and 4 Ti, and corners with 6 Ti. Through its 6 O, Ti1 shares edges with 4 Mg and 2 Ti, and corners with 6 Ti (Ti–O–Ti 122 to 128°). Through its 4 O, Ti2 shares corners with 6 Mg and 6 Ti (Ti–O–Ti 122 to 128°).", "The crystal lies 60 meV per atom above another structure of this formula, one from the Materials Project in space group P4_1. That structure has a formation energy of −3.130 eV per atom and 11.2 Å³ per atom, and is listed with 28 atoms in its primitive cell. On its own mesh of k-points, that structure's gap is 1.3 eV in r²SCAN+U (a full calculation may find another magnetic order, and a gap that differs by about 1 eV).", "Occupations of the d shells' natural orbitals, out of 1 for each spin, with U = 1.4 eV on Ti: Ti1, majority 0.93, 0.25, 0.20, 0.13, 0.11 and minority 0.23, 0.20, 0.12, 0.11, 0.09; Ti2, majority 0.96, 0.21, 0.19, 0.14 × 2 and minority 0.18, 0.17, 0.14, 0.11, 0.08.", "The electrons with a U may settle in several states, and this is the lowest that a search found in this cell.", "The band gap is indirect, from the zone-boundary point k = (0, 0, 1) to the zone-boundary point k = (0.5, 0, 0.5). The least direct gap lies at the zone-boundary point k = (0, 0, 1). Here k is in the reciprocal axes of the conventional cell."]}, "run_times": {"relaxation_and_ground_state": ["The learned potential PET-MAD, first guess at the structure, which DFT may not use (14 atoms): 10 s on 4 vCPUs (Intel Xeon).", "r²SCAN+U single point, 15 runs: from 7 s (14 atoms, 72 k-points, light settings) to 31 s (28 atoms, 36 k-points, spin-polarised, light settings) on 4 vCPUs (AMD EPYC), summing to 4.5 min.", "r²SCAN+U single point, 8 runs (spin-polarised): from 10 s (14 atoms, 245 k-points) to 50 s (28 atoms, 54 k-points, light settings) on 16 vCPUs (AMD EPYC), summing to 2.8 min.", "r²SCAN+U search for the lowest filling of the orbitals, 2 runs (14 atoms, 16 k-points, spin-polarised, light settings): 15 s to 4.1 min each on 4 vCPUs (AMD EPYC).", "r²SCAN+U single point (14 atoms, 4×4×4 k-mesh, spin-polarised): 47 s on 4 vCPUs (AMD EPYC).", "r²SCAN+U relaxation, 3 runs (14 atoms, spin-polarised, 7 steps): from 16 s (72 k-points) to 22 s (288 k-points) on 16 vCPUs (AMD EPYC), summing to 55 s.", "r²SCAN+U single point with band energies, 2 runs (14 atoms, 245 k-points, spin-polarised): 18 s (bands at 64 k-points) and 35 s (bands at 137 k-points) on 16 vCPUs (AMD EPYC).", "Together these used 1.9 vCPU-hours."]}}